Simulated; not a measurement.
{"formula": "Ba4CaAg", "space_group": "C2/c", "property": "Bader charges", "method": {"name": "r²SCAN, with Bader's analysis of the density", "program": "our DFT code", "known_error": "In our tests on over 100 crystals, our DFT code's and VASP's mean charges of an element differed by 0.01 e in the median, and by about 0.3 e at most, in perchlorates, where our DFT code's match a calculation with all the electrons."}, "notes": ["Sites are numbered by element in the order of the structure's list, and are given only where an element's atoms differ by 0.05 e or more.", "A Bader charge is not an oxidation state: in a salt it's usually smaller, and in an alloy it also counts how the atoms share the space.", "Our own script averages the atoms' charges, and gives any maximum of the density on a bond between two like atoms of a non-metal or metalloid to those atoms."], "caution": "Some of these results are doubtful; see the notes after them.", "values": {"mean_charges_e": null}, "structure": {"cell": {"a": 11.221, "b": 15.62, "c": 7.599, "beta": 107.06}, "sites": [["Ba", "8f", 0.1083, 0.1621, 0.0489], ["Ba", "8f", 0.222, 0.4073, 0.3792], ["Ca", "4e", 0, 0.6161, 0.25], ["Ag", "4e", 0, 0.9994, 0.25]], "relaxed_in": "r²SCAN", "starting_structure": "a calculated one from the Alexandria database"}, "ground_state": {"method": "r²SCAN", "program": "our DFT code", "energy_above_hull_meV_per_atom": 71, "magnetic_order": "ferromagnetic", "kind_of_order_is_decided_in_this_method": false}, "notes_on_the_results": {"notes": ["A run for this analysis departs from the ground state's: a moment differs by 1.08 μB. So one of the two isn't converged, or they are in different states. For that reason its figures, which follow, don't count as the crystal's values.", "Bader charges, in e, as each element's mean: Ba +0.60, Ca −1.00 and Ag −1.42.", "Where an element's atoms differ, their charges by site are: Ba1 +0.51 and Ba2 +0.70.", "The atoms' regions have mean volumes, in Å³, of: Ba 49.2, Ca 76.5 and Ag 44.8.", "The remaining notes are on the crystal's structure and ground state.", "The magnetic order is undecided, since the states that were compared may fill their orbitals differently. DFT often gives a metal weak moments that the real one lacks, so this one's may not be real.", "In the search of magnetic orders, one start lost its moments as it relaxed, and ended about 26 meV per atom below the ground state that is given, in another structure. So the crystal has a lower form."]}, "run_times": {"this_property": ["Our DFT code, r²SCAN single point with Bader charges, 2 runs (12 atoms, 150 k-points, spin-polarised): 8.5 to 16 min each on 16 vCPUs."]}}